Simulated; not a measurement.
{"formula": "CsCd5Cl11", "space_group": "C2/m", "property": "Bader charges", "method": {"name": "r²SCAN+rVV10, with Bader's analysis of the density", "program": "our DFT code", "known_error": "In our tests on over 100 crystals, our DFT code's and VASP's mean charges of an element differed by 0.01 e in the median, and by about 0.3 e at most, in perchlorates, where our DFT code's match a calculation with all the electrons."}, "notes": ["Sites are numbered by element in the order of the structure's list, and are given only where an element's atoms differ by 0.05 e or more.", "A Bader charge is not an oxidation state: in a salt it's usually smaller, and in an alloy it also counts how the atoms share the space.", "Our own script averages the atoms' charges, and gives any maximum of the density on a bond between two like atoms of a non-metal or metalloid to those atoms.", "The remaining notes are on the crystal's structure and ground state.", "The gap of a halide in r²SCAN+rVV10 is typically 25 to 35% too narrow, by our tests."], "values": {"mean_charges_e": {"Cs": 0.88, "Cd": 1.2, "Cl": -0.63}, "charges_of_unlike_sites_e": {"Cl1": -0.71, "Cl2": -0.62, "Cl3": -0.63, "Cl4": -0.61}, "mean_basin_volumes_Å3": {"Cs": 37.4, "Cd": 16.9, "Cl": 30.3}}, "structure": {"cell": {"a": 9.768, "b": 13.902, "c": 7.482, "beta": 113.28}, "sites": [["Cs", "2a", 0, 0, 0], ["Cd", "2b", 0, 0.5, 0], ["Cd", "8j", 0.2156, 0.1482, 0.6414], ["Cl", "2c", 0, 0, 0.5], ["Cl", "4i", 0.3752, 0, 0.6109], ["Cl", "8j", 0.0766, 0.2164, 0.3144], ["Cl", "8j", 0.1972, 0.372, 0.0043]], "relaxed_in": "r²SCAN+rVV10", "starting_structure": "a calculated one from the Alexandria database"}, "ground_state": {"method": "r²SCAN+rVV10", "program": "our DFT code", "energy_above_hull_meV_per_atom": 66, "magnetic_order": "none"}, "notes_on_the_results": {"notes": ["The basins leave out 2% of the cell, where the density is under 0.001 electrons per bohr³."]}, "run_times": {"this_property": ["Our DFT code, r²SCAN+rVV10 single point with Bader charges (17 atoms, 80 k-points): 25 s on 16 vCPUs (Intel Xeon)."]}}